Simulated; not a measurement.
{"formula": "YbNi2Si2", "space_group": "I4/mmm", "property": "magnetic ordering temperature, exchange couplings and magnons", "method": {"name": "r²SCAN linear response, with a classical Monte Carlo", "program": "The DFT code and UppASD 6.0.2"}, "notes": ["The spins are turned slightly, with all the electrons free to relax, and the energy is mapped on E = −Σ J e·e over pairs of unit vectors, so a positive J favours parallel spins.", "The response is on a k-mesh of 1,014 points, with 112 empty bands and a smearing of 0.1 eV.", "The Curie–Weiss temperature is much rougher than an ordering temperature, and can have the wrong sign where couplings compete.", "The remaining notes are on the crystal's structure and ground state.", "r²SCAN binds trivalent Yb too weakly, by about 0.6 eV for each Yb atom beyond its usual error, and divalent YbCl₂ by 0.4, in our tests against measurement. It also puts Yb's filled 4f levels too high, which narrows the gap of a compound of divalent Yb or closes it."], "caution": "Some of these results are doubtful; see the notes after them.", "structure": {"cell": {"a": 3.922, "c": 9.527}, "sites": [["Yb", "2a", 0, 0, 0], ["Ni", "4d", 0, 0.5, 0.25], ["Si", "4e", 0, 0, 0.3721]], "relaxed_in": "r²SCAN", "starting_structure": "a calculated one from the Materials Project"}, "values": {"neel_temperature_K": null}, "ground_state": {"method": "r²SCAN", "program": "dft", "energy_above_hull_meV_per_atom": 0, "magnetic_order": "antiferromagnetic", "kind_of_order_is_decided_in_this_method": false}, "notes_on_the_results": {"notes": ["Because of the f moments of Yb, none of the figures below is given as a value.", "In this calculation it is a metal. Its spins are Yb 0.31 μB, with what they induce around them. Spin–orbit coupling is left out, and the functional describes the f moments of Yb badly, so what follows may be far from the truth.", "The chief couplings in meV, each with the first atom's number of such neighbours and how their spins lie: Yb–Yb +0.32 (4 at 3.92 Å, parallel), +0.10 (8 at 5.51 Å, opposed), −0.02 (4 at 5.55 Å, parallel), −0.07 (16 at 7.82 Å, opposed), −0.05 (4 at 7.84 Å, parallel), +0.02 (8 at 8.77 Å, parallel).", "All of one atom's couplings add up to: Yb +1.29 meV. In such a sum each counts as positive where it favours this order. The model fades them out between 7 and 14 Å, and each sum is of the faded ones, though the chief couplings are given whole. In the model, parallel spins lie 0.20 meV per spin above this order, with the structure held.", "In the model this order is stable against every small turn, so no spiral, canting or other order lies lower.", "In a classical Monte Carlo (UppASD) it orders at 2.7 K, against 5.0 K in mean field. In one direction its order has next to no stiffness, since its layers or chains are hardly coupled or since couplings cancel, and a lone layer or chain of such spins never quite orders. So the Monte Carlo's figure is only an estimate: the temperature at which the order spreads across the finite sample that was simulated, or across one of its layers. Whether and where the real crystal orders would depend on its anisotropy and on quantum fluctuations, which are left out. Couplings that oppose this order cancel 48% of those that favour it. The Monte Carlo's figure is sensitive to errors in that share. The Curie–Weiss temperature is +3.5 K.", "Magnons, by UppASD's linear spin-wave theory without anisotropy: their band is 19 meV wide, and long waves travel at 2.1 km/s in the fastest direction and 0.51 in the slowest. The higher magnons would be broadened by the electrons' spin flips.", "The remaining notes are on the crystal's structure and ground state.", "The magnetic order is undecided, since the lowest states are too close to rank with confidence. DFT often gives a metal weak moments that the real one lacks, so this one's may not be real.", "Spin–orbit coupling takes the ground state's density of states at the Fermi level from 1.10 to 1.44 per eV per atom. So large a change may come from a sharp peak, and is then unreliable.", "Spin–orbit coupling takes the ground state's largest spin moment from 0.32 to 0.16 μB."]}, "run_times": {"this_property": ["r²SCAN single point (10 atoms, 100 k-points, spin-polarised, light settings): 24 s on 4 vCPUs (AMD EPYC).", "r²SCAN single point with exchange couplings (10 atoms, 1,014 k-points, spin-polarised): 26 min on 16 vCPUs (AMD EPYC).", "UppASD, classical Heisenberg Monte Carlo temperature scan with the model's ground state and spin waves (2 spins and 142 couplings per cell, supercells of some thousands of spins): 46 s on 16 vCPUs (AMD EPYC).", "Together these used 7.1 vCPU-hours."]}}